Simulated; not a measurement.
{"formula": "FeAl4O7", "space_group": "Cmcm", "property": "band gap and magnetic moments under pressure", "method": {"name": "r²SCAN+U (U = 2.5 eV on Fe), from cells of slightly less and more volume with the shape and atoms relaxed, at 0 K", "program": "dft", "known_error": "In our tests of r²SCAN on nine mostly stiff crystals without moments, the gap's dE/d ln V was on average 1.0 eV from the measured one and its dE/dP 7 meV per GPa, though a soft crystal's error per GPa can be many times that, and those tests say nothing of a magnet's slopes."}, "notes": ["The remaining notes are on the crystal's structure and ground state.", "In our tests on oxides, the gap in r²SCAN with a U missed measured ones by 0.5 eV on average, and was about as often too wide as too narrow.", "r²SCAN+U can choose the wrong magnetic order, or give one to a crystal that really has none."], "caution": "Some of these results are doubtful; see the notes after them.", "values": {"gap_slope_with_pressure_meV_per_GPa": -5.2, "gap_slope_with_log_volume_eV": 0.7, "least_direct_gap_slope_with_log_volume_eV": 0.49, "log_moment_slope_with_log_volume": 0.02, "hydrostatic_bulk_modulus_GPa": 136}, "structure": {"cell": {"a": 12.672, "b": 7.267, "c": 5.954}, "sites": [["Fe", "4c", 0, 0.2601, 0.25], ["Al", "8e", 0.3076, 0, 0], ["Al", "8g", 0.1134, 0.8404, 0.25], ["O", "4c", 0, 0.975, 0.25], ["O", "8g", 0.2301, 0.9805, 0.25], ["O", "16h", 0.1155, 0.3013, 0.5116]], "relaxed_in": "r²SCAN+U (U = 2.5 eV on Fe)", "starting_structure": "a calculated one from the Alexandria database"}, "ground_state": {"method": "r²SCAN+U", "program": "dft", "energy_above_hull_meV_per_atom": 81, "band_gap_eV": 2.59, "magnetic_order": "antiferromagnetic"}, "notes_on_the_results": {"notes": ["With 2% less and more volume (steps of 0.02 in ln V), and the shape and atoms relaxed, in the same magnetic order, the pressure changes by +2.81 and −2.64 GPa, which is a bulk modulus of 136 GPa. Each 1% of volume changes a by 0.19%, b by 0.51% and c by 0.30%.", "The r²SCAN+U gap changes by −13 meV when squeezed and by +16 meV when stretched, so dE/d ln V is 0.70 eV and dE/dP is −5.2 meV per GPa.", "The least direct gap changes by −7 meV when squeezed and by +12 meV when stretched, so its dE/d ln V is 0.49 eV and its dE/dP is −3.6 meV per GPa. The two sides differ, so that slope is rough.", "The integral of the spin density's size, which is 0.33 μB per atom, changes by −0.04% when squeezed and by +0.03% when stretched, so d ln m/d ln V is 0.02.", "In this method a strain lowers the structure's energy, so it is mechanically unstable, and these results are for it with its symmetry kept.", "A slope of under 1 eV in the volume is within the method's error, so even its sign is unsure."]}, "run_times": {"this_property": ["r²SCAN+U relaxation in a fixed cell, 7 runs (48 atoms, 75 k-points, spin-polarised): from 41 s (2 steps) to 98 s (5 steps) on 16 vCPUs (AMD EPYC), summing to 8.4 min.", "r²SCAN+U single point with band energies, 3 runs (48 atoms, 75 k-points, spin-polarised): from 43 s to 46 s (both of those: bands at 41 k-points) on 16 vCPUs (AMD EPYC), summing to 2.2 min.", "Together these used 2.8 vCPU-hours."]}}